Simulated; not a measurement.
{"fragment": "Al(dmap)(CH3)2", "formula": "AlC7H18NO", "abbreviations": {"dmap": "1-dimethylamino-2-propoxide, C5H12NO"}, "face": "θ-CuAl₂(001)", "about": "Part of a network of reactions for the thermal atomic layer deposition of CuAl2 on itself. The slab was cut from the crystal at rev-vdW-DF2's lattice (a = 6.044, c = 4.870 Å), and is 7.1 Å thick, with its lowest 55% of atoms held and Al outermost. In rev-vdW-DF2 it had the lowest surface energy of 29 endings of 9 low-index faces that aren't polar, each in its smallest cell, at chemical potentials midway between those of the film's equilibria with its two neighbouring solids. In rev-vdW-DF2's tests of this slab with Cl, CO and an adatom, a finer k-mesh than the energies' moved an energy of adsorption by up to 0.07 eV (5.8%), a wider cell (where the site was the same) by 0.02 eV (1.8%), and more held layers by 0.10 eV (8.0%), where the percentages are of those energies' mean size. The film is taken to be this form of the crystal, though it may grow in another, or be amorphous.", "method": "Plane-wave PAW DFT. rev-vdW-DF2 made the structures and vibrations, from starts that learned potentials proposed, and r²SCAN+rVV10, optB88-vdW and RPBE are single points on those structures. optB88-vdW is close kin to rev-vdW-DF2, so their agreement shows little, and RPBE has no dispersion, so it binds large fragments too weakly. A star marks what is adsorbed. Each fragment is alone in its cell on a clean face, where a film that grows is crowded and rough. Energies are electronic, with no zero-point energy unless they say so. The slab is Al80Cu30, with its lowest 60 atoms held, in a cell of 1.83 nm² by 25 Å, with a dipole correction. Its k-mesh is 2×2 shifted for structures and 3×3 for energies, which are extrapolated from a Gaussian smearing of 0.2 eV. Each energy had a search for lower electronic states. rev-vdW-DF2's also tested for a magnet, and the other methods have spin only where it found one. Free molecules and solids were relaxed in rev-vdW-DF2 too, in cells and meshes of their own, and each method has one cutoff for them and the slab. Atoms count as bonded within 1.22 times the sum of their covalent radii plus 0.1 Å, and hollows of different stacking aren't told apart. Wavenumbers are with the slab held still, so by the reduced mass the stretch of a bond to one of its atoms is too low, by up to about half where that atom is much the lighter.", "search": "The learned potential PET-MAD relaxed 112 starts, which were made by docking it at random sites. It then tried 96 changes to the lowest. Another learned potential relaxed 144 more starts. DFT relaxed 4 of the proposed structures.", "known_errors": ["Against 9 binding energies of H, O and small molecules on Ru, Rh and Ir, derived from measurements, the mean absolute error was 0.33 eV (29% of the mean size) in rev-vdW-DF2, 0.49 (43%) in r²SCAN+rVV10, 0.33 (29%) in optB88-vdW and 0.29 (25%) in RPBE. In rev-vdW-DF2, all of them were too strong. RPBE's error is mostly that of NH₃ and two alkanes, which it binds too weakly or not at all. In rev-vdW-DF2, 7 differences between them of over 0.2 eV (0.61 on average) were 25% off, and 100% had the right sign. So rev-vdW-DF2 missed our pass mark (0.2 eV and 25%, with differences under 50% off and 85% right in sign). Trends between faces are barely tested. No measured case had a halogen, a precursor or a large ligand, or was on Mo or a compound.", "In all 26 whole reactions that were checked against tabulated enthalpies (of metal halides, carbonyls and RuO₄), all four methods put the way from the gaseous precursor to the film too far uphill, by a mean 1.6 to 1.9 eV a molecule (47% to 57% of the mean size). Their spread doesn't show this error, and how it's shared among the steps is unknown.", "A random 75 early fragments were searched again, about three times as hard and from another seed. In rev-vdW-DF2 that found a state over 0.1 eV lower (3% of a mean formation energy) in 6 of them, by at most 0.8 eV. The larger ones among them had had about 50 to 65 starts on PET-MAD, where later ones have 112."], "first_starts_that_became_something_else_on_PET-MAD": {"Al(dmap)(CH3)* + CH3*": 23}, "adsorption_energy_eV": {"reaction": "Al(dmap)(CH3)2(g) → Al(dmap)(CH3)2*", "rev-vdW-DF2": -1.66, "r²SCAN+rVV10": -1.79, "optB88-vdW": -1.77, "RPBE": -0.19, "range": "1.60 eV, 118% of their mean size (0.13 eV without RPBE)", "signs": "agree"}, "formation_energy_eV": {"reaction": "Al(solid) + 7 CH4(g) + H2O(g) + NH3(g) → Al(dmap)(CH3)2* + 7.5 H2(g)", "rev-vdW-DF2": 2.56, "r²SCAN+rVV10": 3.0, "optB88-vdW": 2.13, "RPBE": 5.62, "range": "3.49 eV, 105% of their mean size (0.87 eV without RPBE)", "signs": "agree"}, "desorption": {"about": "Whole, by detailed balance with an ideal gas, assuming that every collision sticks with no barrier, on 15 sites a nm². It may react sooner. The adsorbate's atoms vibrate harmonically on a rigid slab, with imaginary modes and those under 50 cm⁻¹ raised to that, which understates the entropy of what is loosely bound.", "°C": [200, 300, 400], "rev-vdW-DF2_zero_point_change_on_adsorbing_eV": 0.02, "free_energy_of_adsorption_at_10_Pa_eV": {"rev-vdW-DF2": [-0.19, 0.11, 0.4], "r²SCAN+rVV10": [-0.32, -0.02, 0.27], "optB88-vdW": [-0.3, -0.01, 0.28]}, "log10_rate_constant_per_s": {"rev-vdW-DF2": [1.8, 4.7, 6.7], "r²SCAN+rVV10": [0.4, 3.6, 5.7], "optB88-vdW": [0.6, 3.7, 5.8], "range": [1.4, 1.1, 1.0]}, "unbound_at_this_structure_or_too_weakly_bound_for_a_rate_in": ["RPBE"]}, "in_rev-vdW-DF2": {"bonded": "Al to 3 Al; O to 1 Al; N to 1 Al", "bonds_to_the_slab_Å": {"Al1–Al(s)": [2.79, 2.8, 3.17], "O16–Al(s)": [1.9], "N20–Al(s)": [2.24]}, "own_bonds_Å": {"Al1–C2": 1.99, "Al1–C6": 1.99, "C10–C14": 1.53, "Al1–O16": 1.89, "C14–O16": 1.45, "C14–C17": 1.53, "C17–N20": 1.49, "N20–C21": 1.48, "N20–C25": 1.49}, "bader_charge_e": -0.6, "bader_charges_e": {"Al1": 1.93, "C2": -0.7, "C6": -0.7, "C10": 0.01, "C14": 0.48, "O16": -1.44, "C17": 0.28, "N20": -1.09, "C21": 0.28, "C25": 0.27}, "work_function_eV": {"clean": 4.06, "with_it": 3.37}, "largest_move_of_a_slab_atom_Å": 0.47, "wavenumbers_cm-1": "57 65 71 77 86 110 124 140 152 161 180 187 194 206 214 224 228 285 291 310 323 357 426 434 473 504 545 566 586 592 640 659 707 803 832 886 912 979 1006 1030 1071 1078 1118 1156 1165 1167 1173 1219 1278 1297 1351 1359 1371 1381 1389 1395 1397 1400 1409 1416 1427 1433 1434 1442 1444 1455 2887 2897 2899 2906 2908 2915 2933 2944 2968 2972 2987 2990 2994 2996 3001 3020 3044 3057", "poses_and_their_eV_above_it_on_the_structures_mesh": [["Al to 3 Al; O to 1 Al; N to 1 Al", 0.0], ["Al to 2 Al; O to 1 Al; N to 1 Al", 0.09], ["Al to 4 Al and 1 Cu; C to 1 Al; O to 1 Al; N to 1 Al", 0.23]], "structure_Å": "Al1 0.00 0.00 2.31; C2 -1.75 0.10 3.25; H3 -2.26 -0.88 3.21; H4 -2.46 0.84 2.85; H5 -1.58 0.33 4.31; C6 1.31 -1.15 3.28; H7 1.49 -0.76 4.30; H8 2.29 -1.30 2.80; H9 0.85 -2.14 3.40; C10 -0.22 3.37 3.64; H11 -0.45 4.10 2.84; H12 -0.03 3.91 4.57; H13 -1.10 2.73 3.78; C14 0.99 2.53 3.24; H15 1.20 1.80 4.05; O16 0.71 1.74 2.06; C17 2.20 3.46 3.11; H18 2.41 3.82 4.14; H19 1.94 4.34 2.50; N20 3.48 2.91 2.56; C21 3.78 1.58 3.14; H22 3.79 1.62 4.24; H23 4.78 1.26 2.79; H24 3.04 0.85 2.80; C25 4.55 3.85 2.97; H26 4.33 4.86 2.58; H27 4.63 3.89 4.07; H28 5.51 3.52 2.55; Al(s) 0.72 2.29 0.25; Al(s) -1.45 -0.01 -0.08; Al(s) 1.09 -0.88 -0.10; Al(s) 3.69 2.79 0.34"}, "run_times": ["a search for a fragment's poses with the learned potential PET-MAD (138 atoms): 1,547 s on 16 vCPUs (AMD EPYC).", "relaxations with a learned potential, and not DFT (138 atoms): 44 s on one shared H100.", "rev-vdW-DF2 relaxation of a slab, 5 runs (110 to 138 atoms): 31 to 328 s each on 16 vCPUs (AMD EPYC).", "rev-vdW-DF2 single point on a slab, with a search for lower electronic states, 4 runs (110 to 138 atoms): 31 to 313 s each on 16 vCPUs (AMD EPYC).", "r²SCAN+rVV10 single point on a slab, with a search for lower electronic states, 2 runs (110 to 138 atoms): 165 to 363 s each on 16 vCPUs (AMD EPYC).", "optB88-vdW single point on a slab, with a search for lower electronic states, 2 runs (110 to 138 atoms): 66 to 92 s each on 16 vCPUs (AMD EPYC).", "RPBE single point on a slab, with a search for lower electronic states, 2 runs (110 to 138 atoms): 41 to 72 s each on 16 vCPUs (AMD EPYC).", "rev-vdW-DF2 force constants of an adsorbate by finite differences in the DFT code, 5 runs (138 atoms): 662 to 1,005 s each on 16 vCPUs (AMD EPYC)."]}